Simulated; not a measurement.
{"formula": "Ca3Mg2", "space_group": "P4/mbm", "property": "electric field gradients and quadrupole couplings", "method": {"name": "r²SCAN", "program": "dft", "known_error": "In our tests on 74 crystals, 83 quadrupole couplings of various elements lay typically 10% from the measured ones, and within 25% four times in five, though small ones can be far off."}, "notes": ["The gradients are for atoms at rest. Vzz is the tensor's principal value of largest size. A coupling is the size of eQVzz/h, for the isotope's tabulated quadrupole moment Q (Stone, IAEA, INDC(NDS)-0833, 2021). A site's number counts its element's sites in the structure's order."], "caution": "Some of these results are doubtful; see the notes after them.", "values": {"sites": {"Ca1": {"Vzz_1e21_V_per_m2": 1.81, "asymmetry": 0.0, "isotope": "43Ca", "quadrupole_coupling_size_MHz": 1.78, "highest_NQR_line_MHz": 0.382}, "Ca2": {"Vzz_1e21_V_per_m2": 1.01, "asymmetry": 0.74, "isotope": "43Ca", "quadrupole_coupling_size_MHz": 0.999, "highest_NQR_line_MHz": 0.202}, "Mg": {"Vzz_1e21_V_per_m2": 0.68, "asymmetry": 0.82, "Vzz_axis": "along c", "isotope": "25Mg", "quadrupole_coupling_size_MHz": 3.29, "highest_NQR_line_MHz": 0.897}}}, "structure": {"cell": {"a": 9.227, "c": 4.108}, "sites": [["Ca", "2a", 0, 0, 0], ["Ca", "4h", 0.1693, 0.6693, 0.5], ["Mg", "4g", 0.3764, 0.8764, 0]], "relaxed_in": "r²SCAN", "starting_structure": "a calculated one from the Alexandria database"}, "ground_state": {"method": "r²SCAN", "program": "dft", "energy_above_hull_meV_per_atom": 51, "magnetic_order": "none"}, "notes_on_the_results": {"notes": ["At Ca1 and Ca2, a coarser mesh of k-points may change the gradient by up to a quarter, or by 0.04 × 10²¹ V/m² where it is small.", "Where the asymmetry is near 1, Vzz's sign and axis say little."]}, "run_times": {"this_property": ["r²SCAN single point with electric field gradients, 2 runs (10 atoms): 8 s (550 k-points) and 14 s (1,176 k-points) on 16 vCPUs (AMD EPYC)."]}}